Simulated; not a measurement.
{"formula": "HgZnF6", "space_group": "P-1", "property": "relaxed structure and formation energy", "method": {"name": "r²SCAN", "program": "our DFT code", "known_error": "On oxides and halides in our tests, it missed measured formation enthalpies by 0.07 eV per atom and volumes by 1% on average. Its competing phases and elements may have used any of our builds. Put on one zero, their energies agreed within 0.13 meV per atom in nine of ten, but about one magnetic run in fifty ended in another state."}, "notes": ["The values with spin–orbit coupling rest on a further run, with no atom moved. All the others leave it out. In our tests on six compounds, our DFT code and VASP differed by 0.01 eV per atom on average in the coupling's effect on the formation energy.", "The hull is built from a list of measured and predicted phases of these elements, in the same method. Most of those were relaxed by a learned potential and then loosely by DFT, which in a few left the potential's cell as it was.", "A label such as F1 counts that element's sites, in the structure's order.", "The formation energy is relative to solid Hg, hcp Zn and F₂ molecules.", "Our list of phases has no other structure of this formula, so none was compared."], "caution": "Some of these results are doubtful; see the notes after them.", "structure": {"cell": {"a": 5.125, "b": 5.195, "c": 5.52, "alpha": 66.36, "beta": 63.72, "gamma": 63.49}, "sites": [["Hg", "1a", 0, 0, 0], ["Zn", "1h", 0.5, 0.5, 0.5], ["F", "2i", 0.117, 0.77, 0.7324], ["F", "2i", 0.2809, 0.5799, 0.2778], ["F", "2i", 0.3619, 0.1403, 0.765]], "relaxed_in": "r²SCAN", "before_relaxation": {"source": "a calculated one from the Alexandria database", "space_group": "P-1", "cell": {"a": 5.391, "b": 5.413, "c": 5.638, "alpha": 64.34, "beta": 62.5, "gamma": 62.75}, "sites": [["Hg", "1a", 0, 0, 0], ["Zn", "1h", 0.5, 0.5, 0.5], ["F", "2i", 0.1411, 0.7628, 0.7305], ["F", "2i", 0.2764, 0.6046, 0.2771], ["F", "2i", 0.3556, 0.1517, 0.762]]}}, "values": {"formation_energy_eV_per_atom": -1.566, "energy_above_hull_meV_per_atom": 73, "cohesive_energy_eV_per_atom": 2.47, "band_gap_eV": 0.0, "states_at_fermi_level_per_eV_per_atom": 0.17, "unenhanced_sommerfeld_coefficient_mJ_per_K2_per_mol_of_atoms": 0.4, "density_g_per_cm3": 5.53, "volume_Å3_per_atom": 14.26, "magnetic_order": "none", "formation_energy_with_spin_orbit_eV_per_atom": -1.58, "band_gap_with_spin_orbit_eV": 0.0, "states_at_fermi_level_with_spin_orbit_per_eV_per_atom": 0.17, "dimensions_of_bonding": 3, "is_polar": false, "nearest_neighbours_Å": {"Zn–F": 1.83, "Hg–F": 1.99}, "neighbours": {"Hg": "6 F (4 at 1.99 and 2 at 2.38 Å)", "Zn": "6 F (2 at 1.83 and 4 at 2.05 Å, the nearest two 180° apart) [ZnF₆ octahedron, uneven bonds]", "F1": "1 Hg at 1.99 Å and 1 Zn at 2.05 Å (Hg–F–Zn 140°)", "F2": "1 Zn at 1.83 Å and 1 Hg at 2.38 Å (Zn–F–Hg 139°)", "F3": "1 Hg at 1.99 Å and 1 Zn at 2.05 Å (Hg–F–Zn 145°)"}, "shortest_distances_of_other_pairs_Å": {"Hg–Zn": 3.8}, "lowest_mixture_of_other_formulas": [{"formula": "HgF4", "space_group": "P2_1/c", "share_of_atoms": 0.625, "formation_energy_eV_per_atom": -1.067, "structure_is_from": "our own calculations"}, {"formula": "ZnF2", "space_group": "P4_2/mnm", "share_of_atoms": 0.375, "formation_energy_eV_per_atom": -2.591, "structure_is_from": "the Materials Project"}], "energy_above_that_mixture_meV_per_atom": 73}, "notes_on_the_results": {"notes": ["DFT reaches this structure both by itself and after a learned potential has taken the relaxation's first steps. No distortion of lower symmetry was looked for, except any that an order of spins or orbitals brings, so the crystal may be unstable against one.", "The states at the Fermi level are averaged over about 0.1 eV. Its bands overlap so little that this average may be what gives it most of them, so they and the Sommerfeld coefficient are only rough.", "Through its 6 F, Hg shares corners with 6 Zn. Through its 6 F, Zn shares corners with 6 Hg.", "No lower state came from starting with parallel or opposed spins.", "It has no gap, as the valence and conduction bands overlap, by at least 0.13 eV.", "With spin–orbit coupling it has no gap, as the valence and conduction bands overlap by at least 0.12 eV. Without it there is none, as they overlap by at least 0.13 eV. The two overlaps come from different k-points, so a change in them needn't all be the coupling's.", "Its bands, in r²SCAN, touch or overlap only slightly, and that functional can close a real gap."]}, "run_times": {"relaxation_and_ground_state": ["The learned potential PET-MAD, first guess at the structure, which DFT may not use (8 atoms): 15 s on 4 vCPUs (AMD EPYC).", "Our DFT code, r²SCAN single point, 5 runs (8 atoms): from 10 s (180 k-points, light settings) to 2.0 min (100 k-points, spin-polarised) on 4 vCPUs (Intel Xeon), summing to 3.0 min.", "Our DFT code, r²SCAN single point, 7 runs (spin-polarised, light settings): from 8 s (8 atoms, 180 k-points) to 26 s (16 atoms, 90 k-points) on 16 vCPUs (Intel Xeon), summing to 97 s.", "Our DFT code, r²SCAN relaxation, 4 runs (8 atoms): from 9 s (150 k-points, 3 steps) to 37 s (7×7×7 k-mesh, 12 steps) on 16 vCPUs, summing to 81 s.", "Our DFT code, r²SCAN single point with band energies, 3 runs (8 atoms, 392 k-points): from 11 s (bands at 29 k-points) to 38 s (bands at 15 k-points) on 16 vCPUs (Intel Xeon), summing to 66 s.", "Our DFT code, r²SCAN single point with density of states (8 atoms, 180 k-points, 1,440-point k-mesh for the density of states): 20 s on 16 vCPUs (Intel Xeon).", "Our DFT code, r²SCAN+SOC single point with density of states (8 atoms, 180 k-points, 1,440-point k-mesh for the density of states): 55 s on 16 vCPUs (Intel Xeon).", "Our DFT code, r²SCAN+SOC single point with band energies (8 atoms, 180 k-points, bands at 14 k-points): 19 s on 16 vCPUs (Intel Xeon).", "Together these used 1.7 vCPU-hours."]}}